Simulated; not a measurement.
{"series": "recombinative desorption, as the site's atoms change (reaction: H* + H* → H₂(g); crystal: Si; face: (111)-2×2 with adatoms; cover of the other sites: none; site: an adatom and the nearest rest atom)", "what_changes": "the site's atoms", "about": "These values are gathered from the members' own records, and the series may have further members that aren't given here. A pair of members is compared in the methods that have both. The methods disagree on it if two put it in opposite orders, each by more than any stated margin, and it's otherwise too close to tell if one is within that margin. Signs are counted likewise. A percentage is null where the mean size is within the margin. Agreement between methods doesn't show that they're right.", "quantities": [{"quantity": "the barrier from the lowest earlier minimum on the surface to the saddle, in eV", "methods_and_checks": ["Plane-wave PAW DFT on slabs in the DFT code, with no zero-point terms. A learned potential proposed the structures, r²SCAN+rVV10 converged them, and any other method is a single point on those. This sort of step missed our check against measurements. Against 6 measured barriers to the desorption of H₂ from Si, Ge and diamond, and of HCl and HBr from Ge, with zero-point terms added and the lowest of our mechanisms for each, r²SCAN+rVV10 was off by 0.33 eV on average (15% of their mean size), and too high in 4. On the same structures the error was 0.34 eV (15%) in HSE06-D3(BJ), 0.43 eV (19%) in rev-vdW-DF2, 0.49 eV (21%) in RPBE. Of 8 differences over 0.3 eV between those cases, r²SCAN+rVV10 had the right sign in 8, and was off by 0.63 eV (39%) on average. Most of the references rest on desorption peaks with an assumed prefactor, and are uncertain by about 15%. The largest misses, on diamond, are each for one mechanism. RPBE has no dispersion term, so can put a state that dispersion binds, as it does a large adsorbed molecule, far too high. The methods' agreement is therefore also counted without it."], "members": [{"member": "at an adatom and the nearest rest atom (Ge–H and Ge–H)", "note": "Its own record lists a doubt. The program warned of one of its states in RPBE.", "r²SCAN+rVV10": 1.79, "HSE06-D3(BJ)": 1.78, "rev-vdW-DF2": 1.77, "RPBE": 1.81}, {"member": "at an adatom and the nearest rest atom (Si–H and Ge–H)", "r²SCAN+rVV10": 2.07, "HSE06-D3(BJ)": 2.14, "rev-vdW-DF2": 1.81, "RPBE": 1.93}, {"member": "at an adatom and the nearest rest atom (Si–H and Si–H)", "r²SCAN+rVV10": 2.36, "HSE06-D3(BJ)": 2.38, "rev-vdW-DF2": 2.12, "RPBE": 2.22}], "agreement": {"margin": 0.03, "all methods but RPBE": {"on_each_member's_sign": {"agree": 3, "disagree": 0}, "on_each_pair's_order": {"agree": 3, "disagree": 0}}, "all methods": {"on_each_member's_sign": {"agree": 3, "disagree": 0}, "on_each_pair's_order": {"agree": 3, "disagree": 0}}, "HSE06-D3(BJ) against r²SCAN+rVV10": {"on_each_member's_sign": {"agree": 3, "disagree": 0}, "on_each_pair's_order": {"agree": 3, "disagree": 0}, "mean_difference": 0.0267, "mean_absolute_difference_as_percent_of_the_mean_size": 1.6, "mean_absolute_difference_in_changes_between_members_as_percent_of_their_mean_size": 14.0}, "rev-vdW-DF2 against r²SCAN+rVV10": {"on_each_member's_sign": {"agree": 3, "disagree": 0}, "on_each_pair's_order": {"agree": 3, "disagree": 0}, "mean_difference": -0.173, "mean_absolute_difference_as_percent_of_the_mean_size": 8.4, "mean_absolute_difference_in_changes_between_members_as_percent_of_their_mean_size": 42.1}, "RPBE against r²SCAN+rVV10": {"on_each_member's_sign": {"agree": 3, "disagree": 0}, "on_each_pair's_order": {"agree": 3, "disagree": 0}, "mean_difference": -0.0867, "mean_absolute_difference_as_percent_of_the_mean_size": 4.8, "mean_absolute_difference_in_changes_between_members_as_percent_of_their_mean_size": 28.1}}}, {"quantity": "the largest rise on the whole way from the reactants to the products, any desorption included, in eV", "methods_and_checks": ["Plane-wave PAW DFT on slabs in the DFT code, with no zero-point terms. A learned potential proposed the structures, r²SCAN+rVV10 converged them, and any other method is a single point on those. This sort of step missed our check against measurements. Against 6 measured barriers to the desorption of H₂ from Si, Ge and diamond, and of HCl and HBr from Ge, with zero-point terms added and the lowest of our mechanisms for each, r²SCAN+rVV10 was off by 0.33 eV on average (15% of their mean size), and too high in 4. On the same structures the error was 0.34 eV (15%) in HSE06-D3(BJ), 0.43 eV (19%) in rev-vdW-DF2, 0.49 eV (21%) in RPBE. Of 8 differences over 0.3 eV between those cases, r²SCAN+rVV10 had the right sign in 8, and was off by 0.63 eV (39%) on average. Most of the references rest on desorption peaks with an assumed prefactor, and are uncertain by about 15%. The largest misses, on diamond, are each for one mechanism. RPBE has no dispersion term, so can put a state that dispersion binds, as it does a large adsorbed molecule, far too high. The methods' agreement is therefore also counted without it."], "members": [{"member": "at an adatom and the nearest rest atom (Ge–H and Ge–H)", "note": "Its own record lists a doubt. The program warned of one of its states in RPBE.", "r²SCAN+rVV10": 1.79, "HSE06-D3(BJ)": 1.78, "rev-vdW-DF2": 1.77, "RPBE": 1.81}, {"member": "at an adatom and the nearest rest atom (Si–H and Ge–H)", "r²SCAN+rVV10": 2.07, "HSE06-D3(BJ)": 2.14, "rev-vdW-DF2": 1.81, "RPBE": 1.93}, {"member": "at an adatom and the nearest rest atom (Si–H and Si–H)", "r²SCAN+rVV10": 2.36, "HSE06-D3(BJ)": 2.38, "rev-vdW-DF2": 2.12, "RPBE": 2.22}], "agreement": {"margin": 0.03, "all methods but RPBE": {"on_each_member's_sign": {"agree": 3, "disagree": 0}, "on_each_pair's_order": {"agree": 3, "disagree": 0}}, "all methods": {"on_each_member's_sign": {"agree": 3, "disagree": 0}, "on_each_pair's_order": {"agree": 3, "disagree": 0}}, "HSE06-D3(BJ) against r²SCAN+rVV10": {"on_each_member's_sign": {"agree": 3, "disagree": 0}, "on_each_pair's_order": {"agree": 3, "disagree": 0}, "mean_difference": 0.0267, "mean_absolute_difference_as_percent_of_the_mean_size": 1.6, "mean_absolute_difference_in_changes_between_members_as_percent_of_their_mean_size": 14.0}, "rev-vdW-DF2 against r²SCAN+rVV10": {"on_each_member's_sign": {"agree": 3, "disagree": 0}, "on_each_pair's_order": {"agree": 3, "disagree": 0}, "mean_difference": -0.173, "mean_absolute_difference_as_percent_of_the_mean_size": 8.4, "mean_absolute_difference_in_changes_between_members_as_percent_of_their_mean_size": 42.1}, "RPBE against r²SCAN+rVV10": {"on_each_member's_sign": {"agree": 3, "disagree": 0}, "on_each_pair's_order": {"agree": 3, "disagree": 0}, "mean_difference": -0.0867, "mean_absolute_difference_as_percent_of_the_mean_size": 4.8, "mean_absolute_difference_in_changes_between_members_as_percent_of_their_mean_size": 28.1}}}, {"quantity": "the reaction energy, in eV", "methods_and_checks": ["Plane-wave PAW DFT on slabs in the DFT code, with no zero-point terms. A learned potential proposed the structures, r²SCAN+rVV10 converged them, and any other method is a single point on those. This sort of step missed our check against measurements. Against 6 measured barriers to the desorption of H₂ from Si, Ge and diamond, and of HCl and HBr from Ge, with zero-point terms added and the lowest of our mechanisms for each, r²SCAN+rVV10 was off by 0.33 eV on average (15% of their mean size), and too high in 4. On the same structures the error was 0.34 eV (15%) in HSE06-D3(BJ), 0.43 eV (19%) in rev-vdW-DF2, 0.49 eV (21%) in RPBE. Of 8 differences over 0.3 eV between those cases, r²SCAN+rVV10 had the right sign in 8, and was off by 0.63 eV (39%) on average. Most of the references rest on desorption peaks with an assumed prefactor, and are uncertain by about 15%. The largest misses, on diamond, are each for one mechanism. RPBE has no dispersion term, so can put a state that dispersion binds, as it does a large adsorbed molecule, far too high. The methods' agreement is therefore also counted without it."], "members": [{"member": "at an adatom and the nearest rest atom (Ge–H and Ge–H)", "note": "Its own record lists a doubt.", "r²SCAN+rVV10": 0.83, "HSE06-D3(BJ)": 0.96, "rev-vdW-DF2": 0.51, "RPBE": 0.45}, {"member": "at an adatom and the nearest rest atom (Si–H and Ge–H)", "r²SCAN+rVV10": 1.24, "HSE06-D3(BJ)": 1.37, "rev-vdW-DF2": 0.94, "RPBE": 0.88}, {"member": "at an adatom and the nearest rest atom (Si–H and Si–H)", "r²SCAN+rVV10": 1.7, "HSE06-D3(BJ)": 1.81, "rev-vdW-DF2": 1.45, "RPBE": 1.38}], "agreement": {"margin": 0.03, "all methods but RPBE": {"on_each_member's_sign": {"agree": 3, "disagree": 0}, "on_each_pair's_order": {"agree": 3, "disagree": 0}}, "all methods": {"on_each_member's_sign": {"agree": 3, "disagree": 0}, "on_each_pair's_order": {"agree": 3, "disagree": 0}}, "HSE06-D3(BJ) against r²SCAN+rVV10": {"on_each_member's_sign": {"agree": 3, "disagree": 0}, "on_each_pair's_order": {"agree": 3, "disagree": 0}, "mean_difference": 0.123, "mean_absolute_difference_as_percent_of_the_mean_size": 9.8, "mean_absolute_difference_in_changes_between_members_as_percent_of_their_mean_size": 2.3}, "rev-vdW-DF2 against r²SCAN+rVV10": {"on_each_member's_sign": {"agree": 3, "disagree": 0}, "on_each_pair's_order": {"agree": 3, "disagree": 0}, "mean_difference": -0.29, "mean_absolute_difference_as_percent_of_the_mean_size": 23.1, "mean_absolute_difference_in_changes_between_members_as_percent_of_their_mean_size": 8.0}, "RPBE against r²SCAN+rVV10": {"on_each_member's_sign": {"agree": 3, "disagree": 0}, "on_each_pair's_order": {"agree": 3, "disagree": 0}, "mean_difference": -0.353, "mean_absolute_difference_as_percent_of_the_mean_size": 28.1, "mean_absolute_difference_in_changes_between_members_as_percent_of_their_mean_size": 6.9}}}]}